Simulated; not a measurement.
{"formula": "SrPd2AsP", "space_group": "I4mm", "property": "band gap", "method": {"name": "HSE06, without phonons or spin–orbit coupling", "program": "dft", "known_error": "In our tests HSE06 closed several narrow gaps, of up to 0.3 eV, and an optical one of 0.75 eV. A zero can also be false where the real crystal has a lower symmetry."}, "values": {"band_gap_eV": 0.0}, "structure": {"cell": {"a": 4.311, "c": 10.086}, "sites": [["Sr", "2a", 0, 0, 0], ["Pd", "4b", 0, 0.5, 0.2432], ["As", "2a", 0, 0, 0.3872], ["P", "2a", 0, 0, 0.6254]], "relaxed_in": "r²SCAN", "starting_structure": "a calculated one from the Open Quantum Materials Database"}, "ground_state": {"method": "r²SCAN", "program": "dft", "energy_above_hull_meV_per_atom": 15, "band_gap_eV": 0.0, "magnetic_order": "none"}, "run_times": {"this_property": ["HSE06 single point with band energies (5 atoms, 147 k-points, bands at 6 k-points): 16 s on 16 vCPUs (AMD EPYC)."]}}